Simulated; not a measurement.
{"series": "Ions by the loss of iPr from M(iPr)(OMe)3, in the gas", "what_changes": "the central atom, M", "about": "These values are gathered from the members' own records, and the series may have further members that aren't given here. A pair of members is compared in the methods that have both. The methods disagree on it if two put it in opposite orders, each by more than any stated margin, and it's otherwise too close to tell if one is within that margin. Signs are counted likewise. A percentage is null where the mean size is within the margin. Agreement between methods doesn't show that they're right.", "quantities": [{"quantity": "the threshold at 0 K of dissociative attachment, with the electron on what is lost, in eV", "methods_and_checks": ["A threshold is the least energy that an electron has to bring for the parts at rest, with no barrier or resonance calculated, and a negative one means that the step gives out energy. Single points in PySCF, in a triple-zeta basis with diffuse functions (quadruple zeta for CCSD(T)), on ωB97X-D3(BJ) structures, with a shared spin–orbit shift and, unless the value is vertical, zero-point energy. A member may never have been made. Each ion has the lowest form that any start reached. Other isomers weren't searched for, and may lie lower. Thresholds of attachment aren't checked against measurements."], "members": [{"member": "e⁻ + Ti(iPr)(OMe)3 → Ti(OMe)3 + iPr⁻", "ωB97M-V": 2.3, "PBE0-D3(BJ)": 2.41, "r²SCAN-D4": 2.52, "B2GP-PLYP-D3(BJ)": 2.56}, {"member": "e⁻ + Zr(iPr)(OMe)3 → Zr(OMe)3 + iPr⁻", "ωB97M-V": 2.95, "PBE0-D3(BJ)": 2.94, "r²SCAN-D4": 2.82, "B2GP-PLYP-D3(BJ)": 3.03}, {"member": "e⁻ + Hf(iPr)(OMe)3 → Hf(OMe)3 + iPr⁻", "ωB97M-V": 3.29, "PBE0-D3(BJ)": 3.22, "r²SCAN-D4": 3.11, "B2GP-PLYP-D3(BJ)": 3.32}], "agreement": {"margin": 0.05, "all methods": {"on_each_member's_sign": {"agree": 3, "disagree": 0}, "on_each_pair's_order": {"agree": 3, "disagree": 0}}, "PBE0-D3(BJ) against ωB97M-V": {"on_each_member's_sign": {"agree": 3, "disagree": 0}, "on_each_pair's_order": {"agree": 3, "disagree": 0}, "mean_difference": 0.01, "mean_absolute_difference_as_percent_of_the_mean_size": 2.2, "mean_absolute_difference_in_changes_between_members_as_percent_of_their_mean_size": 18.2}, "r²SCAN-D4 against ωB97M-V": {"on_each_member's_sign": {"agree": 3, "disagree": 0}, "on_each_pair's_order": {"agree": 3, "disagree": 0}, "mean_difference": -0.03, "mean_absolute_difference_as_percent_of_the_mean_size": 6.2, "mean_absolute_difference_in_changes_between_members_as_percent_of_their_mean_size": 40.4}, "B2GP-PLYP-D3(BJ) against ωB97M-V": {"on_each_member's_sign": {"agree": 3, "disagree": 0}, "on_each_pair's_order": {"agree": 3, "disagree": 0}, "mean_difference": 0.123, "mean_absolute_difference_as_percent_of_the_mean_size": 4.3, "mean_absolute_difference_in_changes_between_members_as_percent_of_their_mean_size": 23.2}}}, {"quantity": "the threshold at 0 K of dissociative ionisation, in eV", "methods_and_checks": ["A threshold is the least energy that an electron has to bring for the parts at rest, with no barrier or resonance calculated, and a negative one means that the step gives out energy. Single points in PySCF, in a triple-zeta basis with diffuse functions (quadruple zeta for CCSD(T)), on ωB97X-D3(BJ) structures, with a shared spin–orbit shift and, unless the value is vertical, zero-point energy. A member may never have been made. Each ion has the lowest form that any start reached. Other isomers weren't searched for, and may lie lower. The check that follows covers only the members that are marked as within it. On 16 measured thresholds of dissociative ionisation (of halomethanes, three hydrides and three carbonyls), ωB97M-V is off by a mean of 0.25 eV (2.1%), which passes the limit of 3% that was set beforehand, as do its trends."], "members": [{"member": "e⁻ + Ti(iPr)(OMe)3 → Ti(OMe)3⁺ + iPr + 2 e⁻", "ωB97M-V": 8.78, "PBE0-D3(BJ)": 8.63, "r²SCAN-D4": 8.5, "B2GP-PLYP-D3(BJ)": 8.64}, {"member": "e⁻ + Zr(iPr)(OMe)3 → Zr(OMe)3⁺ + iPr + 2 e⁻", "ωB97M-V": 8.53, "PBE0-D3(BJ)": 8.41, "r²SCAN-D4": 8.27, "B2GP-PLYP-D3(BJ)": 8.5}, {"member": "e⁻ + Hf(iPr)(OMe)3 → Hf(OMe)3⁺ + iPr + 2 e⁻", "ωB97M-V": 8.93, "PBE0-D3(BJ)": 8.79, "r²SCAN-D4": 8.68, "B2GP-PLYP-D3(BJ)": 8.87}], "agreement": {"margin": 0.05, "all methods": {"on_each_member's_sign": {"agree": 3, "disagree": 0}, "on_each_pair's_order": {"agree": 3, "disagree": 0}}, "PBE0-D3(BJ) against ωB97M-V": {"on_each_member's_sign": {"agree": 3, "disagree": 0}, "on_each_pair's_order": {"agree": 3, "disagree": 0}, "mean_difference": -0.137, "mean_absolute_difference_as_percent_of_the_mean_size": 1.6, "mean_absolute_difference_in_changes_between_members_as_percent_of_their_mean_size": 7.5}, "r²SCAN-D4 against ωB97M-V": {"on_each_member's_sign": {"agree": 3, "disagree": 0}, "on_each_pair's_order": {"agree": 3, "disagree": 0}, "mean_difference": -0.263, "mean_absolute_difference_as_percent_of_the_mean_size": 3.0, "mean_absolute_difference_in_changes_between_members_as_percent_of_their_mean_size": 7.5}, "B2GP-PLYP-D3(BJ) against ωB97M-V": {"on_each_member's_sign": {"agree": 3, "disagree": 0}, "on_each_pair's_order": {"agree": 3, "disagree": 0}, "mean_difference": -0.0767, "mean_absolute_difference_as_percent_of_the_mean_size": 0.9, "mean_absolute_difference_in_changes_between_members_as_percent_of_their_mean_size": 27.5}}}, {"quantity": "the threshold at 0 K of dissociative attachment, with the electron on what remains, in eV", "methods_and_checks": ["A threshold is the least energy that an electron has to bring for the parts at rest, with no barrier or resonance calculated, and a negative one means that the step gives out energy. Single points in PySCF, in a triple-zeta basis with diffuse functions (quadruple zeta for CCSD(T)), on ωB97X-D3(BJ) structures, with a shared spin–orbit shift and, unless the value is vertical, zero-point energy. A member may never have been made. Each ion has the lowest form that any start reached. Other isomers weren't searched for, and may lie lower. Thresholds of attachment aren't checked against measurements."], "members": [{"member": "e⁻ + Ti(iPr)(OMe)3 → Ti(OMe)3⁻ + iPr", "ωB97M-V": 1.95, "PBE0-D3(BJ)": 2.09, "r²SCAN-D4": 2.14, "B2GP-PLYP-D3(BJ)": 2.25}, {"member": "e⁻ + Zr(iPr)(OMe)3 → Zr(OMe)3⁻ + iPr", "ωB97M-V": 2.41, "PBE0-D3(BJ)": 2.33, "r²SCAN-D4": 2.23, "B2GP-PLYP-D3(BJ)": 2.38}, {"member": "e⁻ + Hf(iPr)(OMe)3 → Hf(OMe)3⁻ + iPr", "ωB97M-V": 2.66, "PBE0-D3(BJ)": 2.53, "r²SCAN-D4": 2.46, "B2GP-PLYP-D3(BJ)": 2.61}], "agreement": {"margin": 0.05, "all methods": {"on_each_member's_sign": {"agree": 3, "disagree": 0}, "on_each_pair's_order": {"agree": 3, "disagree": 0}}, "PBE0-D3(BJ) against ωB97M-V": {"on_each_member's_sign": {"agree": 3, "disagree": 0}, "on_each_pair's_order": {"agree": 3, "disagree": 0}, "mean_difference": -0.0233, "mean_absolute_difference_as_percent_of_the_mean_size": 5.0, "mean_absolute_difference_in_changes_between_members_as_percent_of_their_mean_size": 38.0}, "r²SCAN-D4 against ωB97M-V": {"on_each_member's_sign": {"agree": 3, "disagree": 0}, "on_each_pair's_order": {"agree": 3, "disagree": 0}, "mean_difference": -0.0633, "mean_absolute_difference_as_percent_of_the_mean_size": 8.1, "mean_absolute_difference_in_changes_between_members_as_percent_of_their_mean_size": 54.9}, "B2GP-PLYP-D3(BJ) against ωB97M-V": {"on_each_member's_sign": {"agree": 3, "disagree": 0}, "on_each_pair's_order": {"agree": 3, "disagree": 0}, "mean_difference": 0.0733, "mean_absolute_difference_as_percent_of_the_mean_size": 5.4, "mean_absolute_difference_in_changes_between_members_as_percent_of_their_mean_size": 49.3}}}]}